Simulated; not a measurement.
{"formula": "Ca2Au3Zn4Sn", "space_group": "P-4m2", "property": "Mössbauer parameters", "of": {"nucleus": "119Sn"}, "method": {"name": "r²SCAN", "program": "dft", "known_error": "In our tests its isomer shifts missed 27 measured ones by 0.12 mm/s on average, and its splittings were typically a quarter off, and too large for tin(II)."}, "notes": ["The parameters are for atoms at rest. Velocities are for the γ ray of 23.87 keV. The splitting has the sign of eQVzz, for the excited level's tabulated quadrupole moment Q of −132 mb (Stone, IAEA, INDC(NDS)-0833, 2021).", "The isomer shift is against CaSnO₃ or SnO₂, from the density at the nucleus by a straight line that is fitted to the measured shifts of 27 sites. How well it ranks similar crystals hasn't been tested.", "Spin–orbit coupling is left out, which can move the gradients at and beside Au and Sn. In our tests it moved some heavy elements' by next to nothing, and Bi's in Bi₂Se₃ by over half."], "values": {"sites": {"Sn": {"isomer_shift_mm_per_s": 1.92, "quadrupole_splitting_mm_per_s": 0.99, "Vzz_1e21_V_per_m2": -12.0, "asymmetry": 0, "Vzz_axis": "along c"}}}, "structure": {"cell": {"a": 4.269, "c": 11.227}, "sites": [["Ca", "2g", 0, 0.5, 0.2552], ["Au", "1a", 0, 0, 0], ["Au", "2g", 0, 0.5, 0.6323], ["Zn", "1c", 0.5, 0.5, 0.5], ["Zn", "1d", 0, 0, 0.5], ["Zn", "2g", 0, 0.5, 0.8546], ["Sn", "1b", 0.5, 0.5, 0]], "relaxed_in": "r²SCAN", "starting_structure": "a calculated one from the Alexandria database"}, "ground_state": {"method": "r²SCAN", "program": "dft", "energy_above_hull_meV_per_atom": 62, "magnetic_order": "none"}, "notes_on_the_results": {"notes": ["By Löwdin's projections, Sn's valence shell holds 1.65 s and 3.58 p electrons, of which the p orbital along the axis of Vzz holds 1.28 electrons, and the two across it 1.15 each on average. These counts move charge from anions to cations, so they compare only between sites with like neighbours, and to about 0.03 electron. In our tests an imbalance of under 0.2 electron followed the gradient poorly. In a few test crystals an s electron was worth about +3.6 mm/s of shift, and a p electron −0.4."]}, "run_times": {"this_property": ["r²SCAN single point with electric field gradients, 2 runs (10 atoms): 19 s (968 k-points) and 34 s (1,960 k-points) on 16 vCPUs (AMD EPYC).", "r²SCAN single point (10 atoms, 384 k-points): 38 s on 4 vCPUs (AMD EPYC).", "Together these used 17 vCPU-minutes."]}}